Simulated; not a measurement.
{"fragment": "CH3CH(C)NCHCNC", "formula": "C6H5N2", "face": "Ni(111)", "about": "Part of a network of reactions for the thermal atomic layer deposition of Ni on itself. The slab was cut from the crystal at rev-vdW-DF2's lattice (a = 3.497 Å), and is 6.1 Å thick, with its lowest 50% of atoms held. It's a magnet in rev-vdW-DF2, with up to 0.7 μB on an atom, and the learned potentials that proposed its structures take no spin. In rev-vdW-DF2's tests of this slab with Cl, CO and an adatom, a finer k-mesh than the energies' moved an energy of adsorption by up to 0.01 eV (0.8%), a wider cell (where the site was the same) by 0.007 eV (0.4%), and more held layers by 0.01 eV (0.6%), where the percentages are of those energies' mean size. r²SCAN+rVV10 makes the clean slab a stronger magnet than rev-vdW-DF2 does (0.81 μB an atom against 0.65), and can stand apart on it: counted from CH₄ and H₂, it puts a C atom 0.48 eV higher, against at most 0.13 on the pure metals without spin.", "method": "Plane-wave PAW DFT. rev-vdW-DF2 made the structures and vibrations, from starts that learned potentials proposed, and r²SCAN+rVV10, optB88-vdW and RPBE are single points on those structures. optB88-vdW is close kin to rev-vdW-DF2, so their agreement shows little, and RPBE has no dispersion, so it binds large fragments too weakly. A star marks what is adsorbed. Each fragment is alone in its cell on a clean face, where a film that grows is crowded and rough. Energies are electronic, with no zero-point energy unless they say so. The slab is Ni64, with its lowest 32 atoms held, in a cell of 0.85 nm² by 22.5 Å, with a dipole correction. Its k-mesh is 2×2 shifted for structures and 3×3 shifted for energies, which are extrapolated from a Gaussian smearing of 0.2 eV. Each energy had a search for lower electronic states. rev-vdW-DF2's also tested for a magnet, and the other methods have spin only where it found one. Free molecules and solids were relaxed in rev-vdW-DF2 too, in cells and meshes of their own, and each method has one cutoff for them and the slab. Atoms count as bonded within 1.22 times the sum of their covalent radii plus 0.1 Å, and hollows of different stacking aren't told apart. Wavenumbers are with the slab held still, so by the reduced mass the stretch of a bond to one of its atoms is too low, by up to about half where that atom is much the lighter.", "search": "The learned potential PET-MAD relaxed 112 starts, which were made by docking it at random sites. It then tried 96 changes to the lowest. Another learned potential relaxed 144 more starts. DFT relaxed 5 of the proposed structures.", "known_errors": ["Against 9 binding energies of H, O and small molecules on Ru, Rh and Ir, derived from measurements, the mean absolute error was 0.33 eV (29% of the mean size) in rev-vdW-DF2, 0.49 (43%) in r²SCAN+rVV10, 0.33 (29%) in optB88-vdW and 0.29 (25%) in RPBE. In rev-vdW-DF2, all of them were too strong. RPBE's error is mostly that of NH₃ and two alkanes, which it binds too weakly or not at all. In rev-vdW-DF2, 7 differences between them of over 0.2 eV (0.61 on average) were 25% off, and 100% had the right sign. So rev-vdW-DF2 missed our pass mark (0.2 eV and 25%, with differences under 50% off and 85% right in sign). Trends between faces are barely tested. No measured case had a halogen, a precursor or a large ligand, or was on Mo or a compound.", "A random 75 early fragments were searched again, about three times as hard and from another seed. In rev-vdW-DF2 that found a state over 0.1 eV lower (3% of a mean formation energy) in 6 of them, by at most 0.8 eV. The larger ones among them had had about 50 to 65 starts on PET-MAD, where later ones have 112."], "first_starts_that_became_something_else_on_PET-MAD": {"cyclo[C(NC)CCH(CH3)NCH]*": 6, "cyclo[CCH(CH3)N(CHCNC)]*": 3, "CH3C(C)NCHCNC* + H*": 2, "cyclo[CCCH(CH3)NCHCN]*": 2, "others": 8}, "formation_energy_eV": {"reaction": "6 CH4(g) + 2 NH3(g) → CH3CH(C)NCHCNC* + 12.5 H2(g)", "rev-vdW-DF2": 8.14, "r²SCAN+rVV10": 9.26, "optB88-vdW": 8.12, "RPBE": 11.01, "range": "2.89 eV, 32% of their mean size (1.14 eV without RPBE)", "signs": "agree"}, "in_rev-vdW-DF2": {"bonded": "C to 3 Ni (×2); N to 1 Ni (×2); C to 2 Ni; C to 1 Ni", "bonds_to_the_slab_Å": {"C1–Ni(s)": [1.87, 1.89, 1.91], "N2–Ni(s)": [2.26], "C3–Ni(s)": [1.89, 2.11], "C4–Ni(s)": [2.34], "N6–Ni(s)": [1.92], "C9–Ni(s)": [1.81, 1.85, 1.88]}, "own_bonds_Å": {"C1–N2": 1.3, "N2–C3": 1.4, "C3–C4": 1.44, "C4–N6": 1.33, "N6–C7": 1.48, "C7–C9": 1.52, "C7–C10": 1.53}, "bader_charge_e": -1.24, "bader_charges_e": {"C1": 0.2, "N2": -1.1, "C3": 0.15, "C4": 0.49, "N6": -1.03, "C7": 0.34, "C9": -0.44, "C10": 0.03}, "work_function_eV": {"clean": 5.33, "with_it": 4.54}, "d_band_centre_of_the_bonded_atoms_when_clean_eV": -1.46, "moment_of_the_cell_μB": {"clean": 41.45, "with_it": 37.82}, "largest_move_of_a_slab_atom_Å": 0.61, "wavenumbers_cm-1": "102 129 145 203 229 245 249 319 341 357 414 423 443 465 520 557 617 642 836 856 931 998 1027 1058 1076 1153 1208 1247 1279 1303 1346 1411 1426 1430 2892 2938 2992 3011 3024", "poses_and_their_eV_above_it_on_the_structures_mesh": [["C to 3 Ni (×2); N to 1 Ni (×2); C to 2 Ni; C to 1 Ni", 0.0], ["C to 3 Ni (×2); N to 1 Ni (×2); C to 2 Ni", 0.05], ["C to 3 Ni (×3); N to 1 Ni; C to 1 Ni; N to 2 Ni", 0.34], ["C to 3 Ni (×2); C to 2 Ni; N to 1 Ni", 0.5]], "structure_Å": "C1 0.00 0.00 1.35; N2 -1.06 0.14 2.09; C3 -2.29 -0.26 1.55; C4 -3.50 -0.05 2.29; H5 -3.52 0.62 3.17; N6 -4.61 -0.70 1.93; C7 -5.92 -0.34 2.51; H8 -5.83 0.58 3.11; C9 -6.75 -0.04 1.27; C10 -6.48 -1.47 3.36; H11 -5.85 -1.63 4.25; H12 -7.50 -1.21 3.69; H13 -6.53 -2.40 2.78; Ni(s) 0.28 -1.35 0.06; Ni(s) -0.95 0.92 -0.03; Ni(s) -8.34 0.71 0.60; Ni(s) -2.22 -1.38 0.02; Ni(s) -3.41 0.82 0.12; Ni(s) -4.68 -1.37 0.13; Ni(s) -5.93 0.89 -0.05; Ni(s) -7.13 -1.37 0.03"}, "run_times": ["a search for a fragment's poses with the learned potential PET-MAD (77 atoms): 1,175 s on 16 vCPUs (Intel Xeon).", "relaxations with a learned potential, and not DFT (77 atoms): 26 s on one shared H100.", "rev-vdW-DF2 relaxation of a slab, 6 runs (64 to 77 atoms): 78 to 366 s each on 16 vCPUs (AMD EPYC, Intel Xeon).", "rev-vdW-DF2 single point on a slab, with a search for lower electronic states, 4 runs (64 to 77 atoms): 145 to 279 s each on 16 vCPUs (AMD EPYC, Intel Xeon).", "r²SCAN+rVV10 single point on a slab, with a search for lower electronic states, 2 runs (64 to 77 atoms): 526 to 550 s each on 16 vCPUs (AMD EPYC, Intel Xeon).", "optB88-vdW single point on a slab, with a search for lower electronic states, 2 runs (64 to 77 atoms): 158 to 480 s each on 16 vCPUs (AMD EPYC, Intel Xeon).", "RPBE single point on a slab, with a search for lower electronic states, 2 runs (64 to 77 atoms): 135 to 316 s each on 16 vCPUs (AMD EPYC, Intel Xeon).", "rev-vdW-DF2 force constants of an adsorbate by finite differences in the DFT code, 3 runs (77 atoms): 451 to 970 s each on 16 vCPUs (AMD EPYC, Intel Xeon)."]}